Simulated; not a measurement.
{"formula": "MgRhZn", "space_group": "Amm2", "property": "electric field gradients and quadrupole couplings", "method": {"name": "r²SCAN", "program": "dft", "known_error": "In our tests on 74 crystals, 83 quadrupole couplings of various elements lay typically 10% from the measured ones, and within 25% four times in five, though small ones can be far off."}, "notes": ["The gradients are for atoms at rest. Vzz is the tensor's principal value of largest size. A coupling is the size of eQVzz/h, for the isotope's tabulated quadrupole moment Q (Stone, IAEA, INDC(NDS)-0833, 2021). A site's number counts its element's sites in the structure's order."], "caution": "Some of these results are doubtful; see the notes after them.", "structure": {"cell": {"a": 4.248, "b": 3.113, "c": 13.239}, "sites": [["Mg", "2a", 0, 0, 0], ["Mg", "2a", 0, 0, 0.318], ["Rh", "2a", 0, 0, 0.6577], ["Rh", "2b", 0.5, 0, 0.8599], ["Zn", "2b", 0.5, 0, 0.1892], ["Zn", "2b", 0.5, 0, 0.5236]], "relaxed_in": "r²SCAN", "starting_structure": "a calculated one from the Alexandria database"}, "values": {"sites": {"Mg1": {"Vzz_1e21_V_per_m2": -1.04, "asymmetry": 0.67, "isotope": "25Mg", "quadrupole_coupling_size_MHz": 5.02, "highest_NQR_line_MHz": 1.4}, "Mg2": {"Vzz_1e21_V_per_m2": 0.85, "asymmetry": 0.34, "isotope": "25Mg", "quadrupole_coupling_size_MHz": 4.11, "highest_NQR_line_MHz": 1.21}, "Rh1": {"Vzz_1e21_V_per_m2": -2.78, "asymmetry": 0.94}, "Rh2": {"Vzz_1e21_V_per_m2": 4.81, "asymmetry": 0.62}, "Zn1": {"Vzz_1e21_V_per_m2": -3.13, "asymmetry": 0.49, "Vzz_axis": "along a", "isotope": "67Zn", "quadrupole_coupling_size_MHz": 9.25, "highest_NQR_line_MHz": 2.66}, "Zn2": {"Vzz_1e21_V_per_m2": -4.67, "asymmetry": 0.86, "Vzz_axis": "along c", "isotope": "67Zn", "quadrupole_coupling_size_MHz": 13.8, "highest_NQR_line_MHz": 3.72}}}, "ground_state": {"method": "r²SCAN", "program": "dft", "energy_above_hull_meV_per_atom": 17, "magnetic_order": "none"}, "notes_on_the_results": {"notes": ["At Mg1, Mg2, Rh1 and Rh2, a coarser mesh of k-points may change the gradient by up to a quarter, or by 0.04 × 10²¹ V/m² where it is small.", "Where the asymmetry is near 1, Vzz's sign and axis say little.", "The remaining notes are on the crystal's structure and ground state.", "Another structure of this formula, one built by analogy with a form of MgCoZn, in space group Imma, lies 9 meV per atom below the crystal."]}, "run_times": {"this_property": ["r²SCAN single point with electric field gradients, 2 runs (6 atoms): 29 s (2,304 k-points) and 60 s (4,800 k-points) on 16 vCPUs (Intel Xeon)."]}}